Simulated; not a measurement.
{"formula": "Hf8C5", "space_group": "R-3m", "property": "electric field gradients and quadrupole couplings", "method": {"name": "r²SCAN", "program": "dft", "known_error": "In our tests on 74 crystals, 83 quadrupole couplings of various elements lay typically 10% from the measured ones, and within 25% four times in five, though small ones can be far off."}, "notes": ["The gradients are for atoms at rest. Vzz is the tensor's principal value of largest size. A coupling is the size of eQVzz/h, for the isotope's tabulated quadrupole moment Q (Stone, IAEA, INDC(NDS)-0833, 2021). A site's number counts its element's sites in the structure's order.", "Spin–orbit coupling is left out, which can move the gradients at and beside Hf. In our tests it moved some heavy elements' by next to nothing, and Bi's in Bi₂Se₃ by over half.", "At C1, C2 and C3, a coarser mesh of k-points may change the gradient by up to a quarter, or by 0.04 × 10²¹ V/m² where it is small."], "caution": "Some of these results are doubtful; see the notes after them.", "values": {"sites": {"Hf1": {"Vzz_1e21_V_per_m2": 0.74, "asymmetry": 0.0, "Vzz_axis": "along c", "isotope": "177Hf", "quadrupole_coupling_size_MHz": 60.2, "highest_NQR_line_MHz": 12.9}, "Hf2": {"Vzz_1e21_V_per_m2": -20.3, "asymmetry": 0.07, "Vzz_axis": "towards a neighbouring C", "isotope": "177Hf", "quadrupole_coupling_size_MHz": 1656, "highest_NQR_line_MHz": 355}, "C1": {"Vzz_1e21_V_per_m2": -0.6, "asymmetry": 0.0}, "C2": {"Vzz_1e21_V_per_m2": 1.06, "asymmetry": 0.0}, "C3": {"Vzz_1e21_V_per_m2": 0.4, "asymmetry": 0.34}}}, "structure": {"cell": {"a": 6.553, "c": 15.976}, "sites": [["Hf", "6c", 0, 0, 0.2444], ["Hf", "18h", 0.1629, 0.8371, 0.0869], ["C", "3a", 0, 0, 0], ["C", "3b", 0, 0, 0.5], ["C", "9d", 0.5, 0, 0.5]], "relaxed_in": "r²SCAN", "starting_structure": "a calculated one, made by putting other elements into a structure from the Materials Project or the Crystallography Open Database and relaxing it with the learned potential PET-OMat"}, "ground_state": {"method": "r²SCAN", "program": "dft", "energy_above_hull_meV_per_atom": 26, "magnetic_order": "none"}, "notes_on_the_results": {"notes": ["At Hf1, a coarser mesh of k-points changes the gradient by 8%."]}, "run_times": {"this_property": ["r²SCAN single point with electric field gradients (13 atoms, 1,024 k-points): 18 s on 16 vCPUs (AMD EPYC).", "r²SCAN single point with electric field gradients (13 atoms, 448 k-points): 18 s on 4 vCPUs (AMD EPYC).", "Together these used 6.0 vCPU-minutes."]}}